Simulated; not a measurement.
{"formula": "CuFeO", "space_group": "P4/nmm", "property": "magnetic ground state among collinear orders", "method": {"name": "r²SCAN", "program": "dft", "known_error": "On oxides and halides that come out as metals without a U in our tests, it told rightly whether a magnet has a net moment or is an antiferromagnet in 25 of 44, and gave moments to 32 of 38 that have no magnetic order. Its competing phases and elements may have used any of our builds. Put on one zero, their energies agreed within 0.13 meV per atom in nine of ten, but about one magnetic run in fifty ended in another state."}, "notes": ["The moments are spins alone, and a site's is that within a sphere whose radius is about 0.4 of its atom's shortest bond.", "r²SCAN binds monovalent Cu in oxides too weakly against divalent Cu and the metal, by about 0.1 eV for each Cu atom in our test against measurement. So it makes Cu₂O unstable against CuO and Cu, though the real one is stable.", "Plain r²SCAN's moments in the antiferromagnetic metals that we tested were about right where the measured ones are large, but 1 to 2 μB too high where those are about 2 μB or less. Plain r²SCAN also gives moments, small or large, to many metals that have no magnetic order.", "Without a U, r²SCAN can turn an insulating oxide or halide with moments into a metal.", "r²SCAN puts the magnetic metals Cr, Fe and Co too low in energy beside many of their compounds, so this crystal's energy above the hull may be too high."], "caution": "Some of these results are doubtful; see the notes after them.", "structure": {"origin_choice": 2, "cell": {"a": 2.945, "c": 7.123}, "sites": [["Cu", "2c", 0.25, 0.25, 0.0833], ["Fe", "2c", 0.25, 0.25, 0.6811], ["O", "2c", 0.25, 0.25, 0.3734]], "relaxed_in": "r²SCAN", "starting_structure": "a calculated one from the Alexandria database"}, "values": {"magnetic_order": "antiferromagnetic", "kind_of_order_is_decided_in_this_method": true, "net_moment_μB_per_formula_unit": 0.0, "site_moments_μB": {"Cu": [0.06, -0.06], "Fe": [3.49, -3.49], "O": [0.19, -0.19]}, "list_of_orders": [{"order": "the ground state's order (spins opposed in none of the Fe–Fe pairs at 2.94 Å, all at 3.32 Å, none at 4.16 Å and all at 5.00 Å)", "energy_meV_per_magnetic_atom": -72}, {"order": "spins opposed in none of the Fe–Fe pairs at 2.94 Å, none at 3.32 Å, none at 4.16 Å and all at 5.00 Å", "energy_meV_per_magnetic_atom": -65}, {"order": "spins opposed in half of the Fe–Fe pairs at 2.94 Å, half at 3.32 Å, all at 4.16 Å and half at 5.00 Å", "energy_meV_per_magnetic_atom": -29}, {"order": "spins opposed in none of the Fe–Fe pairs at 2.94 Å, all at 3.32 Å, none at 4.16 Å and none at 5.00 Å", "energy_meV_per_magnetic_atom": -3.0}, {"order": "parallel spins", "energy_meV_per_magnetic_atom": 0}]}, "ground_state": {"method": "r²SCAN", "program": "dft", "energy_above_hull_meV_per_atom": 286}, "notes_on_the_results": {"notes": ["By their coarse meshes of k-points, the list's energies can be several meV off.", "The crystal's relaxation began in space group Pmmn with 6 atoms in the primitive cell, and ended within 0.03 Å of the higher symmetry of space group P4/nmm.", "Spins are parallel out to 2.94 Å, and opposed in all of the Fe–Fe pairs at 3.32 Å and in none at 4.16 Å. The spins form alternating (001) layers, 2.6 to 4.5 Å apart. The pairs that O bridges at over 140° are Fe–O–Fe at 4.16 Å (159°), all parallel.", "This is the lowest state found from 16 collinear starts. The list's distances and energies, per Fe, are from rougher runs with fewer k-points, on one structure close to the final one. With the two compared states relaxed and with the full k-points, this state lies 54 meV per Fe below parallel spins. The list leaves out further states, from +63 up."]}}